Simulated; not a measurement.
{"material": "Cr(110) on Li₂O(111) (antifluorite structure)", "family": "metal films on oxides and halides", "design": {"metal": "Cr(110)", "substrate": "Li2O(111)"}, "interface": "Cr(110) on Li₂O(111) (antifluorite structure)", "metal_structure": "bcc", "model": "A clean film on a clean face, at 0 K. It is strained to a common cell with at least six of its atoms to a layer, and never to a smaller one or a multiple of that, even where the two lattices match, so it usually meets the face at many different sites. The work of adhesion is the work to part them, or twice the metal's surface energy if that is less. The contact angle follows from it by the Young–Dupré equation.", "method": "r²SCAN+rVV10 with PAW at 450 eV, in our DFT code. The learned potential PET-MAD searched for the face's reconstruction and the film's placing, and DFT relaxed the lowest that it found, with the ceramic's lower half held and the film's outer layers rigid. There is no dipole correction. Each material's crystal and surface energy, and an insulator's band edges, were calculated once beforehand, and aren't among this design's timed runs.", "check_against_measurements": {"summary": "The work of adhesion was compared with published wetting, mostly read at second hand (Harding 1970, Ogino 1973, Li 1992, Gladkikh 2015, and others). Nearly all is of liquid drops, whose works were divided by 0.78, the median ratio of the liquids' measured tensions to the calculated surface energies. On 46 pairs, changes were 0.73 J/m² off, against 0.84 for predicting none, but changes of substrate alone were no better than predicting none, and Fe, Co and Ni on silica came out about 1 J/m² too low. So the least change is supported only for a change of metal. A single contact angle, fitted to all pairs, does better, at 0.60. Pairs that reacted in the laboratory were left out, though some are allowed here, such as Ti on MgO. The angle was not scored, and the height and the barrier are unchecked. Three pairs that were found later, on Y₂O₃ and BaTiO₃, were missed by 0.4 to 0.6 J/m², and leave those figures nearly as they are. Only 16 of the listed crystals were compared, so the rest are unchecked, as are films of Sb, Bi and compounds.", "properties": {"work of adhesion": {"bar": "missed, with an error in a change of 0.73 J/m² where at most 0.45 was allowed, and 73% of signs right where 80% were needed", "least_change_taken_as_resolved": "0.8 J/m²"}}, "failed": {"a work of adhesion's change between two substrates": "an error in a change of 0.68 J/m², against a bar of 0.45 and 0.60 for predicting no change"}}, "known_limit": "The work to part is the strained film's, while the metal's surface energy is the unstrained one. The contact angle, the cap on the work of adhesion and any interface energy therefore mix the two, and may be biased where the strain changes the film's area by over 5%, as it does in this cell. The size of that bias wasn't calculated.", "warnings": ["This method makes chromium far too magnetic, with 2.4 to 2.8 μB inside test films and a lattice constant of 2.945 Å in our DFT code, and 2.7 μB and 2.950 Å for the crystal in VASP, against a measured 0.62 μB and 2.884 Å (as quoted by Harris-Lee et al. 2021, arXiv:2103.02532). Held nonmagnetic, in cells of other strains, its surface energy was a quarter higher, and its work to part about 0.1 J/m² higher on three oxides and 1.0 higher on one nitride. So its values needn't be real chromium's.", "The pair was screened for reactions by a potential with no spin, which can miss this metal's."], "work_of_adhesion_J_per_m2": 0.59, "work_to_part_J_per_m2": 0.59, "work_to_part_before_sides_relax_J_per_m2": 0.61, "work_to_part_by_PET_MAD_J_per_m2": 0.4, "given_back_as_sides_relax_J_per_m2": {"film": 0.01, "ceramic": 0.01}, "contact_angle_degrees": 144, "metal_surface_energy_J_per_m2": 3.13, "ceramic_surface_energy_mean_of_both_faces_J_per_m2": 0.76, "first_layer_above_highest_ceramic_atom_angstrom": 2.76, "first_layer_to_nearest_ceramic_atom": {"Cr–Li": {"least_angstrom": 2.87, "mean_angstrom": 3.03, "film_atoms": 8, "film_atoms_near_the_least": 8, "near_means_within_angstrom": 0.35}, "Cr–O": {"least_angstrom": 3.43, "mean_angstrom": 3.64, "film_atoms": 8, "film_atoms_near_the_least": 5, "near_means_within_angstrom": 0.35}}, "in_the_top_angstrom_of_a_cell_of_the_bare_face": "1 Li and 1 O", "area_angstrom2": 45.1, "film_principal_strains": [-0.0319, -0.0514], "angle_as_laid_between_film_shortest_in_plane_bond_and_face_shortest_repeat_degrees": 25.3, "k_mesh": [5, 3, 1], "electron_barrier_with_HSE06_edges_eV": 5.08, "ceramic_HSE06_gap_on_its_mesh_eV": 6.67, "barrier_range_over_the_middle_atoms_eV": 0.17, "barrier_definition": "The bulk's HSE06 conduction edge, lined up on the electrostatic potential at the slab's middle atoms, less the slab's r²SCAN+rVV10 Fermi level. The range is the span of those atoms' line-ups. That span is between single sites of a thin, relaxed slab, and isn't the mean's error. In 173 test designs the innermost atoms alone moved the mean by at most about 0.25 eV.", "bulk_HSE06_and_r2SCAN_edges_seconds_on_16_CPUs": 6, "structure_relaxed_by_PET_MAD": {"cell_angstrom": [[4.839, 2.794, 0.0], [-6.451, 5.587, 0.0], [0.0, 0.0, 29.171]], "elements": ["Li", "Li", "Li", "Li", "Li", "O", "O", "O", "O", "O", "Li", "Li", "Li", "Li", "Li", "Li", "Li", "Li", "Li", "Li", "O", "O", "O", "O", "O", "Li", "Li", "Li", "Li", "Li", "Li", "Li", "Li", "Li", "Li", "O", "O", "O", "O", "O", "Li", "Li", "Li", "Li", "Li", "Li", "Li", "Li", "Li", "Li", "O", "O", "O", "O", "O", "Li", "Li", "Li", "Li", "Li", "Cr", "Cr", "Cr", "Cr", "Cr", "Cr", "Cr", "Cr", "Cr", "Cr", "Cr", "Cr", "Cr", "Cr", "Cr", "Cr", "Cr", "Cr", "Cr", "Cr", "Cr", "Cr", "Cr", "Cr", "Cr", "Cr", "Cr", "Cr", "Cr", "Cr", "Cr", "Cr"], "positions_angstrom": [[-4.844, 4.652, 5.5], [1.608, 4.652, 5.5], [-1.618, 4.652, 5.5], [-3.231, 7.446, 5.5], [-0.005, 1.859, 5.5], [-1.616, 6.515, 6.133], [-0.004, 3.721, 6.133], [-3.229, 3.721, 6.133], [-4.842, 6.515, 6.133], [3.222, 3.721, 6.133], [-3.23, 5.585, 6.797], [-1.618, 2.791, 6.797], [-0.005, 5.585, 6.797], [4.834, 2.791, 6.797], [1.608, 2.791, 6.797], [-1.613, 6.516, 8.118], [-0.0, 3.723, 8.118], [-3.226, 3.723, 8.118], [-4.839, 6.516, 8.118], [3.226, 3.723, 8.118], [-3.224, 5.588, 8.782], [-1.611, 2.794, 8.782], [0.002, 5.588, 8.782], [-6.45, 5.588, 8.782], [1.615, 2.794, 8.782], [-4.839, 4.656, 9.442], [1.613, 4.656, 9.442], [-1.613, 4.656, 9.442], [3.226, 1.862, 9.442], [0.0, 1.862, 9.442], [-3.226, 5.586, 10.767], [-1.611, 2.793, 10.767], [-0.001, 5.585, 10.767], [0.0, -0.002, 10.766], [1.612, 2.793, 10.766], [-4.836, 4.653, 11.413], [1.615, 4.655, 11.417], [-1.609, 4.655, 11.414], [-3.224, 7.448, 11.414], [0.001, 1.862, 11.414], [-1.615, 6.515, 12.086], [0.003, 3.72, 12.091], [-3.223, 3.723, 12.084], [1.607, 0.929, 12.085], [3.226, 3.723, 12.083], [-4.834, 4.648, 13.414], [1.619, 4.66, 13.425], [-1.615, 4.649, 13.422], [3.221, 1.861, 13.414], [-0.006, 1.857, 13.427], [-1.612, 6.511, 14.05], [0.0, 3.715, 14.062], [-3.22, 3.73, 14.044], [1.612, 0.925, 14.04], [3.23, 3.719, 14.047], [-3.237, 5.6, 14.77], [-1.62, 2.792, 14.805], [0.004, 5.574, 14.77], [0.007, -0.023, 14.776], [1.605, 2.798, 14.762], [-0.521, 3.487, 17.619], [-2.562, 6.976, 17.626], [1.876, 4.858, 17.643], [-4.968, 5.562, 17.634], [-0.678, 0.896, 17.634], [-2.668, 4.345, 17.62], [1.771, 2.253, 17.688], [-0.271, 5.785, 17.708], [0.5, 1.658, 19.577], [-1.514, 5.148, 19.577], [2.926, 3.054, 19.583], [-3.931, 3.753, 19.582], [-1.71, 2.691, 19.579], [-3.722, 6.168, 19.582], [0.71, 4.08, 19.588], [-1.313, 7.586, 19.583], [-0.506, 3.392, 21.588], [-2.522, 6.884, 21.588], [1.914, 4.789, 21.588], [-4.941, 5.487, 21.588], [-0.708, 0.948, 21.588], [-2.724, 4.44, 21.588], [1.712, 2.344, 21.588], [-0.304, 5.836, 21.588], [0.502, 1.646, 23.671], [-1.514, 5.138, 23.671], [2.922, 3.043, 23.671], [-3.933, 3.741, 23.671], [-1.716, 2.694, 23.671], [-3.732, 6.186, 23.671], [0.704, 4.09, 23.671], [-1.312, 7.582, 23.671]]}, "structure_relaxed_by_DFT": {"cell_angstrom": [[4.839, 2.794, 0.0], [-6.451, 5.587, 0.0], [0.0, 0.0, 29.171]], "elements": ["Li", "Li", "Li", "Li", "Li", "O", "O", "O", "O", "O", "Li", "Li", "Li", "Li", "Li", "Li", "Li", "Li", "Li", "Li", "O", "O", "O", "O", "O", "Li", "Li", "Li", "Li", "Li", "Li", "Li", "Li", "Li", "Li", "O", "O", "O", "O", "O", "Li", "Li", "Li", "Li", "Li", "Li", "Li", "Li", "Li", "Li", "O", "O", "O", "O", "O", "Li", "Li", "Li", "Li", "Li", "Cr", "Cr", "Cr", "Cr", "Cr", "Cr", "Cr", "Cr", "Cr", "Cr", "Cr", "Cr", "Cr", "Cr", "Cr", "Cr", "Cr", "Cr", "Cr", "Cr", "Cr", "Cr", "Cr", "Cr", "Cr", "Cr", "Cr", "Cr", "Cr", "Cr", "Cr", "Cr"], "positions_angstrom": [[-4.844, 4.652, 5.5], [1.608, 4.652, 5.5], [-1.618, 4.652, 5.5], [-3.231, 7.446, 5.5], [-0.005, 1.859, 5.5], [-1.616, 6.515, 6.133], [-0.004, 3.721, 6.133], [-3.229, 3.721, 6.133], [-4.842, 6.515, 6.133], [3.222, 3.721, 6.133], [-3.23, 5.585, 6.797], [-1.618, 2.791, 6.797], [-0.005, 5.585, 6.797], [4.834, 2.791, 6.797], [1.608, 2.791, 6.797], [-1.613, 6.516, 8.118], [-0.0, 3.723, 8.118], [-3.226, 3.723, 8.118], [-4.839, 6.516, 8.118], [3.226, 3.723, 8.118], [-3.224, 5.588, 8.782], [-1.611, 2.794, 8.782], [0.002, 5.588, 8.782], [-6.45, 5.588, 8.782], [1.615, 2.794, 8.782], [-4.839, 4.656, 9.442], [1.613, 4.656, 9.442], [-1.613, 4.656, 9.442], [3.226, 1.862, 9.442], [0.0, 1.862, 9.442], [-3.228, 5.586, 10.757], [-1.613, 2.793, 10.757], [-0.003, 5.585, 10.757], [-0.002, -0.002, 10.756], [1.611, 2.792, 10.756], [-4.841, 4.653, 11.422], [1.611, 4.654, 11.424], [-1.613, 4.654, 11.424], [-3.228, 7.448, 11.423], [-0.002, 1.861, 11.424], [-1.618, 6.515, 12.072], [-0.002, 3.72, 12.074], [-3.227, 3.723, 12.068], [1.606, 0.929, 12.072], [3.224, 3.724, 12.069], [-4.841, 4.649, 13.404], [1.614, 4.657, 13.406], [-1.621, 4.65, 13.412], [3.218, 1.862, 13.405], [-0.01, 1.855, 13.415], [-1.622, 6.513, 14.055], [-0.007, 3.718, 14.064], [-3.228, 3.722, 14.05], [1.607, 0.923, 14.05], [3.221, 3.723, 14.053], [-3.241, 5.592, 14.724], [-1.625, 2.79, 14.742], [-0.001, 5.576, 14.728], [-0.001, -0.019, 14.73], [1.604, 2.796, 14.722], [-0.457, 3.422, 17.456], [-2.491, 6.9, 17.481], [1.922, 4.794, 17.498], [-4.915, 5.504, 17.486], [-0.699, 0.969, 17.492], [-2.703, 4.438, 17.486], [1.742, 2.346, 17.56], [-0.286, 5.861, 17.565], [0.52, 1.656, 19.621], [-1.494, 5.142, 19.62], [2.946, 3.05, 19.624], [-3.91, 3.752, 19.625], [-1.693, 2.703, 19.612], [-3.706, 6.188, 19.622], [0.725, 4.098, 19.629], [-1.295, 7.599, 19.624], [-0.486, 3.399, 21.741], [-2.502, 6.891, 21.741], [1.934, 4.796, 21.741], [-4.921, 5.494, 21.741], [-0.687, 0.955, 21.741], [-2.703, 4.447, 21.741], [1.732, 2.351, 21.741], [-0.284, 5.843, 21.741], [0.522, 1.653, 23.823], [-1.494, 5.145, 23.823], [2.942, 3.05, 23.823], [-3.913, 3.748, 23.823], [-1.695, 2.701, 23.823], [-3.711, 6.193, 23.823], [0.724, 4.097, 23.823], [-1.292, 7.589, 23.823]]}, "run_times": ["search of a film's placings with PET-MAD (92 atoms): 88 s on 16 vCPUs (AMD EPYC).", "r²SCAN+rVV10 relaxation of a slab in our DFT code, 5 runs (32 to 92 atoms): 38 to 380 s each on 16 vCPUs (AMD EPYC, Intel Xeon).", "r²SCAN+rVV10 levels of a slab in our DFT code (92 atoms): 76 s on 16 vCPUs (AMD EPYC)."]}